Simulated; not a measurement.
{"formula": "NaLiGe4O9", "space_group": "Pca2_1", "property": "band gap under pressure", "method": {"name": "r²SCAN, from cells of slightly less and more volume with the shape and atoms relaxed, at 0 K", "program": "dft", "known_error": "In our tests of r²SCAN on nine mostly stiff crystals without moments, the gap's dE/d ln V was on average 1.0 eV from the measured one and its dE/dP 7 meV per GPa, though a soft crystal's error per GPa can be many times that."}, "notes": ["The remaining notes are on the crystal's structure and ground state.", "The gap in r²SCAN is typically 20 to 30% too narrow, by our tests."], "values": {"gap_slope_with_pressure_meV_per_GPa": 54.1, "gap_slope_with_log_volume_eV": -5.28, "least_direct_gap_slope_with_log_volume_eV": -5.28, "hydrostatic_bulk_modulus_GPa": 97.5}, "structure": {"cell": {"a": 15.944, "b": 4.678, "c": 9.342}, "sites": [["Na", "4a", 0.0457, 0.0258, 0], ["Li", "4a", 0.2368, 0.9628, 0.2145], ["Ge", "4a", 0.098, 0.5094, 0.2717], ["Ge", "4a", 0.0953, 0.4928, 0.6891], ["Ge", "4a", 0.155, 0.9986, 0.48], ["Ge", "4a", 0.2063, 0.5004, 0.9787], ["O", "4a", -0.0035, 0.6583, 0.7175], ["O", "4a", 0.0712, 0.772, 0.395], ["O", "4a", 0.0729, 0.2234, 0.5662], ["O", "4a", 0.1309, 0.3551, 0.8572], ["O", "4a", 0.1429, 0.6718, 0.1141], ["O", "4a", 0.163, 0.2254, 0.3159], ["O", "4a", 0.1638, 0.7654, 0.642], ["O", "4a", 0.2377, 0.7652, 0.3915], ["O", "4a", 0.2416, 0.222, 0.5632]], "relaxed_in": "r²SCAN", "starting_structure": "a measured one from the Crystallography Open Database"}, "ground_state": {"method": "r²SCAN", "program": "dft", "energy_above_hull_meV_per_atom": 0, "band_gap_eV": 3.62, "magnetic_order": "none"}, "notes_on_the_results": {"notes": ["With 2% less and more volume (steps of 0.02 in ln V), and the shape and atoms relaxed, the pressure changes by +2.03 and −1.87 GPa, which is a bulk modulus of 97.5 GPa. Each 1% of volume changes a by 0.41%, b by 0.26% and c by 0.33%.", "The r²SCAN gap changes by +105 meV when squeezed and by −106 meV when stretched, so dE/d ln V is −5.28 eV and dE/dP is 54.1 meV per GPa.", "The gap stays direct, so the least direct gap has nearly the same slope."]}, "run_times": {"this_property": ["r²SCAN relaxation in a fixed cell, 6 runs (60 atoms, 60 k-points): from 45 s (2 steps) to 1.9 min (5 steps) on 16 vCPUs (Intel Xeon), summing to 8.4 min.", "r²SCAN single point with band energies, 3 runs (60 atoms, 16 k-points): from 54 s (bands at 42 k-points) to 77 s (bands at 48 k-points) on 16 vCPUs (Intel Xeon), summing to 3.2 min.", "Together these used 3.1 vCPU-hours."]}}